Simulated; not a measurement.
{"formula": "Y4Au3In", "space_group": "P4/mmm", "property": "electric field gradients and quadrupole couplings", "method": {"name": "r²SCAN", "program": "dft", "known_error": "In our tests on 74 crystals, 83 quadrupole couplings of various elements lay typically 10% from the measured ones, and within 25% four times in five, though small ones can be far off."}, "notes": ["Spin–orbit coupling is left out, which can move the gradients at and beside Au and In. In our tests it moved some heavy elements' by next to nothing, and Bi's in Bi₂Se₃ by over half."], "caution": "Some of these results are doubtful; see the notes after them.", "values": {"sites": null}, "structure": {"cell": {"a": 5.11, "c": 7.346}, "sites": [["Y", "4i", 0, 0.5, 0.2407], ["Au", "1a", 0, 0, 0], ["Au", "1b", 0, 0, 0.5], ["Au", "1c", 0.5, 0.5, 0], ["In", "1d", 0.5, 0.5, 0.5]], "relaxed_in": "r²SCAN", "starting_structure": "a calculated one from the Alexandria database"}, "ground_state": {"method": "r²SCAN", "program": "dft", "energy_above_hull_meV_per_atom": 57, "magnetic_order": "none"}, "notes_on_the_results": {"notes": ["The gradients are for atoms at rest. Vzz is the tensor's principal value of largest size, in 10²¹ V/m², and η its asymmetry. C_Q is the size of eQVzz/h, for ¹⁹⁷Au, which has spin 3/2 and Q = +547 mb (Stone, IAEA, INDC(NDS)-0833, 2021). A site's number counts its element's sites in the structure's order. None is given as a value, since a gradient at Au didn't settle.", "At Au1, Vzz = +2.86 along c and η = 0, so ¹⁹⁷Au has C_Q = 37.8 MHz and its NQR line at 18.9 MHz. A coarser mesh of k-points changes it by 5%.", "The gradient at Au2 didn't settle, since its Vzz of about +1.62 changes by 0.70 on a coarser mesh of k-points.", "At Au3, Vzz = +2.31 along c and η = 0, so ¹⁹⁷Au has C_Q = 30.5 MHz and its NQR line at 15.3 MHz. A coarser mesh of k-points changes it by 12%.", "By Löwdin's projections, Au1's d orbitals hold 9.59 electrons, and dxy + dx²−y² − (dxz + dyz)/2 − dz² is 0.00, with z along the axis of Vzz; Au3's d orbitals hold 9.59 electrons, and dxy + dx²−y² − (dxz + dyz)/2 − dz² is −0.01, with z along the axis of Vzz. These counts move charge from anions to cations, so they compare only between sites with like neighbours, and to about 0.03 electron. A positive imbalance makes Vzz more positive, but uneven p orbitals, which aren't counted, often outweigh it.", "Vzz at other sites: Y +0.10, In −4.28.", "At another element's site that isn't called unsure, a coarser mesh of k-points may change the gradient by up to a quarter, or by 0.04 × 10²¹ V/m² where it is small."]}, "run_times": {"this_property": ["r²SCAN single point with electric field gradients (8 atoms, 2,016 k-points, 800 eV cutoff): 28 s on 16 vCPUs (AMD EPYC).", "r²SCAN single point with electric field gradients (8 atoms, 972 k-points, 800 eV cutoff): 55 s on 4 vCPUs (AMD EPYC).", "r²SCAN single point (8 atoms, 490 k-points): 20 s on 4 vCPUs (AMD EPYC).", "Together these used 12 vCPU-minutes."]}}